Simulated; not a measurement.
{"formula": "K2BaNpF8", "space_group": "I-4m2", "property": "relaxed structure and formation energy", "method": {"name": "r²SCAN+U (U = 1 eV on Np)", "program": "dft", "known_error": "On 18 oxides and halides of Np and Pu in our tests, each left out of the fit of its elements' energies, it missed measured formation enthalpies by 0.04 eV per atom on average, but, partly against estimated enthalpies, it put some halides 0.05 to 0.27 too low."}, "notes": ["A learned potential took the relaxation's first steps, and DFT finished it. No distortion of lower symmetry was looked for, except any that an order of spins or orbitals brings, so the crystal may be unstable against one.", "The values with spin–orbit coupling rest on a further run, with no atom moved and the spins started along c. All the others leave it out.", "The hull is built from a list of measured and predicted phases of these elements, in the same method. Most of those were relaxed by a learned potential and then loosely by DFT, which in a few left the potential's cell as it was.", "The energies of the metals with a U, and of O₂, F₂ and Cl₂, each have a shift that is fitted to measured formation enthalpies.", "In our tests on halides, partly against estimated enthalpies, the method favoured trivalent Np too much, by up to 0.25 eV per atom, which bears on the energy above the hull.", "A label such as K1 counts that element's sites, in the structure's order.", "The formation energy is relative to bcc K, bcc Ba, Np's fitted energy and F₂'s fitted energy.", "Our list of phases has no other structure of this formula, so none was compared.", "The moments on neptunium are the spins alone, without the orbital moment, which opposes the spin and is usually as large or larger. The real moments on neptunium, and their order, may be quite different, or they may vanish.", "Neptunium has no stable isotope, so this crystal is radioactive.", "The formation energy isn't corrected for spin–orbit coupling.", "In our tests on NpO₂ and PuO₂, the gap in r²SCAN+U was 0.9 to 1.4 eV too narrow (against the measured gaps in McCleskey et al., J. Appl. Phys. 113, 013515, 2013).", "With spin–orbit coupling a gap in r²SCAN+U is usually too narrow, so it needn't be nearer the real one than the gap without.", "r²SCAN+U can choose the wrong magnetic order, or give one to a crystal that really has none."], "caution": "Some of these results are doubtful; see the notes after them.", "structure": {"cell": {"a": 5.992, "c": 11.737}, "sites": [["K", "2a", 0, 0, 0], ["K", "2c", 0, 0.5, 0.25], ["Ba", "2b", 0, 0, 0.5], ["Np", "2d", 0, 0.5, 0.75], ["F", "16j", 0.2179, 0.2777, 0.6369]], "relaxed_in": "r²SCAN+U (U = 1 eV on Np)", "before_relaxation": {"source": "a calculated one from the Alexandria database", "space_group": "I-4m2", "cell": {"a": 6.079, "c": 11.838}, "sites": [["K", "2a", 0, 0, 0], ["K", "2c", 0, 0.5, 0.25], ["Ba", "2b", 0, 0, 0.5], ["Np", "2d", 0, 0.5, 0.75], ["F", "16j", 0.2157, 0.2791, 0.6372]]}}, "values": {"formation_energy_eV_per_atom": -3.776, "energy_above_hull_meV_per_atom": 3, "band_gap_eV": 2.64, "gap_is_direct": true, "least_direct_gap_eV": 2.64, "density_g_per_cm3": 4.77, "volume_Å3_per_atom": 17.56, "magnetic_order": "ferromagnetic", "kind_of_order_is_decided_in_this_method": false, "net_moment_μB_per_formula_unit": 3.0, "band_gap_with_spin_orbit_eV": 2.41, "dimensions_of_bonding": 3, "is_polar": false, "nearest_neighbours_Å": {"Np–F": 2.29, "Ba–F": 2.66, "K–F": 2.69}, "neighbours": {"K1": "8 F at 2.69 Å [KF₈ cube]", "K2": "8 F at 2.72 Å [distorted KF₈ cube]", "Ba": "8 F at 2.66 Å [distorted BaF₈ cube]", "Np": "8 F at 2.29 Å [NpF₈ cube]", "F": "1 Np at 2.29 Å, 1 Ba at 2.66 Å and 2 K at 2.69 and 2.72 Å"}, "lowest_mixture_of_other_formulas": [{"formula": "K2NpF6", "space_group": "Immm", "share_of_atoms": 0.75, "formation_energy_eV_per_atom": -3.639, "structure_is_by_analogy": true}, {"formula": "BaF2", "space_group": "Fm-3m", "share_of_atoms": 0.25, "formation_energy_eV_per_atom": -4.197, "structure_is_from": "the Materials Project"}], "energy_above_that_mixture_meV_per_atom": 3}, "notes_on_the_results": {"notes": ["The lowest orders that were compared lie within 1 meV per magnetic atom of each other, so in this method the crystal would order only below about 10 K, if at all, unless other pairs of spins couple more strongly.", "Through its 8 F, Ba shares edges with 4 Np. Through its 8 F, Np shares edges with 4 Ba. That count leaves out K.", "The magnetic order is undecided, since the lowest states are too close to rank with confidence.", "Occupations of the f shells' natural orbitals, out of 1 for each spin, with U = 1 eV on Np: Np, majority 1.00 × 3, 0.11, 0.06 × 3 and minority 0.10, 0.05 × 3, 0.03 × 3. These 5f orbitals are found without spin–orbit coupling, which would mix them, so the real states are combinations of them.", "The electrons with a U may settle in several states, and this is the lowest that a search found in this cell.", "The band gap is direct, at the zone-boundary point k = (0, 0, 1). Both edges of the gap belong to the majority spin. The valence bands are as high at the zone-boundary point k = (0.5, 0.5, 0), to within 0.01 eV. Here k is in the reciprocal axes of the conventional cell."]}, "run_times": {"relaxation_and_ground_state": ["The learned potential PET-OMat, first guess at the structure, which DFT may not use (12 atoms): 10 s on 4 vCPUs (AMD EPYC).", "r²SCAN+U single point, 11 runs: from 25 s (12 atoms, 32 k-points, spin-polarised, light settings) to 2.3 min (24 atoms, 32 k-points, spin-polarised, light settings) on 4 vCPUs (Intel Xeon), summing to 10 min.", "r²SCAN+U single point, 2 runs (24 atoms, spin-polarised): 40 s (32 k-points, light settings) and 47 s (100 k-points) on 16 vCPUs (Intel Xeon).", "r²SCAN+U search for the lowest filling of the orbitals, 2 runs (12 atoms, 16 k-points, spin-polarised, light settings): 18 to 35 s each on 4 vCPUs (Intel Xeon).", "r²SCAN+U relaxation (12 atoms, 75 k-points, spin-polarised, 5 steps): 51 s on 16 vCPUs (Intel Xeon).", "r²SCAN+U single point with band energies, 2 runs (12 atoms, 200 k-points, spin-polarised): 15 s (bands at 51 k-points) and 52 s (bands at 39 k-points) on 16 vCPUs.", "r²SCAN+U single point with band energies (12 atoms, 32 k-points, bands at 11 k-points, spin-polarised): 57 s on 4 vCPUs (Intel Xeon).", "r²SCAN+U+SOC single point with band energies, 2 runs (12 atoms, 32 k-points): 51 s (bands at 11 k-points) and 4.0 min (with a search for the band edges over many further k-points) on 16 vCPUs (Intel Xeon).", "Together these used 3.0 vCPU-hours."]}}